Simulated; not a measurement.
{"film": "amorphous In₂O₃", "defect": "one H in an oxygen vacancy", "series": "Single H atoms in oxygen vacancies in amorphous In₂O₃, from site to site", "method": "Plane-wave PAW DFT in our DFT code, at the one k-point (¼, ¼, ¼) and at the film's own fixed lattice. r²SCAN found the structures, with the middle of a smooth cutoff at 330 eV in the searches and then at 540 eV. HSE06, DD-PBE0 and HISS are single points at those structures, at 510 eV. DD-PBE0 has 1/ε∞ = 0.243 of exact exchange, by the film's calculated ε∞, and HISS is a double range-separated hybrid. An even number of electrons was relaxed without spin, and then tested for a lower magnetic state in r²SCAN, but in the hybrids only at saddles with a narrow gap. \"HSE06, relaxed\" is no single point, but has each structure converged again in HSE06. At each charge DFT relaxed starting structures about the site, and for a full shell that stayed there a learned potential proposed more. The lowest form at the site was taken, which needn't be the lowest in the cell. Where hops were searched, it then settled, step by step, into any lower minimum that it reaches with its electrons kept, either over less than 0.2 eV or, if that minimum is no hop away, by a way no higher than its lowest hop. Values are for the settled form unless they say otherwise. Only forms with the H on metal were searched, and a hydroxyl beside trapped electrons may lie lower. Further electrons count as the defect's if a metal within 4.2 Å of the H has a good share of them, so their trap may be a new bond beside it. Some starts at −1 moved metals or an O by 1 to 3 Å to make room for one, and how fast such a form arises is unknown. The learned potential followed up only the first round of those starts, and only where that gave a new or lower form. A formation energy has the Fermi level at the conduction edge, counts O from ½O₂ and H from ½H₂ at rest, and has Kumagai and Oba's correction for a charge's images. A level (q/q′) is the Fermi level at which those charges tie. Levels are counted from the same method's conduction edge in the perfect cell, with its atoms at rest, so a negative one is in the gap and a positive one in the band. That edge is at Γ, from a 2×2×2 mesh. Electrons that spread over more than a quarter of the atoms are the band's, and give no value. Atoms' shares and charges, lengths and harmonic wavenumbers are r²SCAN's. A free energy adds the ideal gas and three modes for each atom that comes or goes, and no other change in the film's vibrations or edges. To see whether the glass itself had relaxed, each full shell's form was undone, with any missing O put back in the best of up to 25 holes. A form one hop away wasn't, and may include such a gain. It's the end of one of the lowest few hops, and others may end lower. In, Ga and Zn count as bonded to O within 2.65, 2.35 and 2.5 Å, and to H within 2.45, 2.2 and 2.25. A bond to O is broken or made if it passes that by 0.15 Å on both sides. Coordinates are in Å from the O, the vacant site, the H or the middle of two H.", "film's_making": "The film is modelled by 7 cubic, periodic and stoichiometric cells of 180 atoms, with no surface and no hydrogen of their own. A learned potential cooled each from a melt, at 30 K/ps from 1,900 to 700 K, at no pressure. Most compositions were cooled more slowly, but those like this one then tend to crystallise. 5 more of this film's cells were dropped for beginning to crystallise. r²SCAN relaxed the cells to zero pressure, though a cube keeps a shear stress of about 1 GPa, and aged them: it put a vacancy (neutral, and +2) or a proton at each O, or a hydride beside each metal atom, relaxed, undid that and relaxed again, and kept any form that was over 0.04 eV lower with no O–O or metal–metal bond. A wider search can still find lower ones. A sputtered or ALD film isn't made so, and its structure may differ.", "known_errors": "At 34 sites r²SCAN's search was repeated with twice the effort and another seed. Of their 60 forms, 49 kept their energy within 0.05 eV. Seven came out lower, by up to 0.4 eV (about 30% of r²SCAN's gap), and four higher, by up to 0.75. Forms in five compositions were relaxed again in cells eight times as large, in r²SCAN at the lower cutoff and with no new search. Some bare vacancies then gave their electrons to the band, and fell by 0.4 to 1.5 eV (30% of r²SCAN's gap or more), so the small cell can hold forms that a film wouldn't. They were all three neutral ones whose filled level lay within 0.3 eV of the conduction edge, three of 13 from there to 0.7, and seven of nine at +1 within 0.6, but none of 13 deeper forms. With electrons kept at the defect, 39 levels moved by 0.05 eV (root mean square; 4% of that gap), and 81 formation energies by 0.06, but 20 others, in which more than five atoms move over 0.5 Å, by 0.18 (15%). At the same structures, 16 r²SCAN levels differed in VASP by 0.04 eV, and 40 formation energies by 0.07 (root mean squares; 3 and 5% of the gap). From each method's conduction edge, 29 levels lay on average 0.57 eV higher in r²SCAN than in the RPA with G₀W₀'s edge, and 0.40 higher in HSE06 (19 and 14% of G₀W₀'s gap). DD-PBE0's and HISS's differed from the RPA's by 2 and 5% of it (root mean squares), though their gaps are 17% wider. Those tests were made before starts that rearrange the film were added at −1. With about twice the starts, that form's energy then stayed within 0.05 eV at 11 of 16 sites, fell at two, by up to 0.7 eV (about half of r²SCAN's gap), and rose at three, by up to 0.5. In cells eight times as large, 20 forms with two electrons trapped beside one H were relaxed again too. Five of the nine whose filled level lay over r²SCAN's conduction edge or within 0.3 eV of it gave them to the band, but none of 11 deeper ones. With their electrons kept, their levels moved by 0.05 eV (root mean square; 3% of r²SCAN's gap). ", "lab_check": "We found no measured thermodynamic level or formation energy of this defect in an amorphous film, so those and their trends with composition are unchecked. In crystalline ZnO, r²SCAN makes H on an O site a shallow donor, as is observed. Five of hydrogen's harmonic wavenumbers in crystalline ZnO and In₂O₃ were 5.3% from measured ones in r²SCAN (root mean square, with the stretches' anharmonicity taken out), which just misses our bar of 5%. This defect's two were 8% low and 5% high. HSE06's gap of amorphous InGaZnO₄ is 21% under measured ones, and DD-PBE0's and HISS's are 8 to 9% over.", "cell": {"atoms": "In72 O108", "side_Å": 13.45, "film's_density_g/cm³": 6.77}, "site": "cell 6, site 78 (In4), an O that was chosen at random, apart from its cell's others", "that_O_in_the_perfect_film": {"its_metals_(and_how_many_O_each_has)": "In at 2.12 Å (5 O), In at 2.13 Å (5 O), In at 2.26 Å (6 O), In at 2.36 Å (6 O)", "Bader_charge_e": -1.29, "electron's_potential_energy_over_the_mean_at_O_eV": -0.25, "atoms_within_3.5_Å_xyz": "O 0.00 0.00 0.00; In -1.23 -0.31 -1.70; In -0.36 -0.50 2.04; In 1.86 -0.97 -0.83; In 0.96 2.15 0.03; O 0.70 1.42 2.23; O 0.75 -0.44 -2.65; O 2.69 0.88 0.10; O -0.05 2.37 -1.74; O 0.76 -2.83 -0.73; O 1.57 -1.29 2.32; O -1.81 -2.03 1.65; O -2.40 -1.97 -0.90; O -2.81 1.02 -1.67"}, "cell's_gap_eV": {"r²SCAN": 0.92, "HSE06": 1.88, "DD-PBE0": 2.5, "HISS": 2.83, "HSE06, relaxed": 1.95}, "calculated_static_permittivity_in_the_correction": 15.9, "charges": [{"charge": "+1", "starting_structures": "28", "hydrogen_is": "H on metal", "hydrogen": [{"nearest_O_Å": 2.667, "its_metals": "In at 1.88 Å (4 O), In at 1.93 Å (5 O)", "Bader_charge_e": -0.48}], "from_the_chosen_site_Å": 0.46, "film's_change": {"furthest_move": "O by 1.03 Å", "move_over_0.5_Å": "4 O and 2 In", "bonds_broken": "4 In–O", "bonds_made": "4 In–O"}, "atoms_within_3.5_Å_xyz": "H 0.00 0.00 0.00; In -0.88 -0.39 -1.61; In -0.30 -0.28 1.89; In 2.30 -1.04 -0.59; O 1.68 -1.16 1.71; O 1.15 -0.51 -2.40; O 0.98 1.47 2.20; O 0.43 2.38 -1.50; In 1.55 2.40 0.22; O -2.46 0.43 1.42; O -1.97 -2.05 -0.77; O -2.40 1.01 -1.59; O 3.02 0.88 0.19; O -1.44 -2.14 1.82; O 1.18 -2.92 -0.53", "H's_wavenumbers_cm⁻¹": [1526, 838, 599], "formation_energy_eV": {"r²SCAN": 2.78, "HSE06": 2.71, "DD-PBE0": 2.99, "HISS": 3.4, "HSE06, relaxed": 2.73}, "of_which_the_images'_correction_in_r²SCAN_eV": 0.08, "a_lower_form_one_hop_away": {"hop": "from H on metal to a hydroxyl", "barrier_in_r²SCAN_eV": 1.16, "formation_energy_eV": {"r²SCAN": 2.33, "HSE06": 2.22, "DD-PBE0": 2.52, "HISS": 3.19, "HSE06, relaxed": 2.23}}, "to_add_for_a_free_energy_eV": {"note": "Those two gases can't be in equilibrium together. In H₂, water sets a far lower potential for O, which wasn't calculated."}}, {"charge": "0", "starting_structures": "3, of which 3 gave electrons to the conduction band", "no_form": "r²SCAN found none here, and the hybrids weren't tried."}, {"charge": "−1", "starting_structures": "92, of which 77 gave electrons to the conduction band and 5 trapped their charge elsewhere in the film", "hydrogen_is": "H on metal", "hydrogen": [{"nearest_O_Å": 2.764, "its_metals": "In at 1.81 Å (5 O), In at 2.44 Å (4 O)", "Bader_charge_e": -0.47}], "trapped_electrons": {"of_the_highest_filled_level": "In with 4 O has 24% (and gains 0.80 e), In with 4 O has 7% (and gains 0.22 e)", "closest_of_those_metals": "In–In at 3.11 Å, against 3.24 in the perfect film"}, "from_the_chosen_site_Å": 0.55, "film's_change": {"furthest_move": "O by 2.10 Å", "move_over_0.5_Å": "6 O and 2 In", "bonds_broken": "4 In–O", "bonds_made": "5 In–O"}, "atoms_within_3.5_Å_xyz": "H 0.00 0.00 0.00; In -0.70 -0.44 -1.61; In 0.50 -1.00 2.17; O 0.80 -2.34 -1.24; O 1.32 1.49 1.95; In 1.63 2.35 0.01; In 2.49 -1.10 -1.04; O 1.33 -0.13 -2.65; O -1.26 -2.20 1.66; O -2.30 0.95 -1.74; O -2.08 -2.03 -0.95; O 0.41 2.60 -1.59; O 3.12 0.77 -0.09; In -0.72 -3.41 -0.07", "H's_wavenumbers_cm⁻¹": [1475, 588, 555], "trapped_electrons'_Kohn–Sham_level_eV": {"r²SCAN": 0.11, "HSE06": -0.29, "DD-PBE0": -0.87, "HISS": -0.68, "HSE06, relaxed": -0.43}, "formation_energy_eV": {"r²SCAN": 6.15, "HSE06": 5.85, "DD-PBE0": 5.59, "HISS": 6.05, "HSE06, relaxed": 5.78}, "of_which_the_images'_correction_in_r²SCAN_eV": 0.05, "to_add_for_a_free_energy_eV": {"note": "Those two gases can't be in equilibrium together. In H₂, water sets a far lower potential for O, which wasn't calculated."}}], "level_(+1/−1)_from_the_conduction_edge_eV": {"r²SCAN": 1.68, "HSE06": 1.57, "DD-PBE0": 1.3, "HISS": 1.33, "HSE06, relaxed": 1.53}, "that_level_with_the_lower_forms_one_hop_away_eV": {"r²SCAN": 1.91, "HSE06": 1.81, "DD-PBE0": 1.53, "HISS": 1.43, "HSE06, relaxed": 1.77}, "stable_charge_at_the_conduction_edge,_before_any_hop": {"r²SCAN": "+1", "HSE06": "+1", "DD-PBE0": "+1", "HISS": "+1", "HSE06, relaxed": "+1"}, "those_methods_agree_on_it": true, "formation_energy_of_this_site's_vacancy_with_no_H,_before_any_settling_elsewhere,_by_charge_eV": {"+2": {"r²SCAN": 2.83, "HSE06": 2.84, "DD-PBE0": 3.4, "HISS": 3.99, "HSE06, relaxed": 2.88}, "0": {"r²SCAN": 3.56, "HSE06": 3.29, "DD-PBE0": 3.3, "HISS": 3.79, "HSE06, relaxed": 3.28}}, "energy_of_filling_it_from_H₂,_for_each_H,_with_electrons_at_the_conduction_edge_eV": {"from charge 0 to +1": {"r²SCAN": -0.77, "HSE06": -0.58, "DD-PBE0": -0.31, "HISS": -0.39, "HSE06, relaxed": -0.56}, "from charge +2 to +1": {"r²SCAN": -0.05, "HSE06": -0.13, "DD-PBE0": -0.41, "HISS": -0.59, "HSE06, relaxed": -0.15}}, "notes": ["At charge −1, in r²SCAN and HSE06, the highest filled level lies over the conduction edge or within 0.3 eV of it, so in a larger cell the band may take its electrons.", "At charge −1, a start whose charge was trapped further off, and so doesn't count as this defect's, lay 1.0 eV lower in the search."], "note_on_the_runs": "A run of rough relaxations has up to four, with the time of all and the steps of the longest.", "run_times": ["rough r²SCAN relaxations of a search, in our DFT code, 21 runs (180 atoms): 38 to 808 s each on 8 vCPUs (AMD EPYC, Intel Xeon).", "relaxations with a learned potential, and not DFT (180 atoms): 10 s on one shared H100.", "rough r²SCAN relaxations of a search, in our DFT code, 39 runs (180 atoms): 144 to 3,154 s each on 4 vCPUs (AMD EPYC, AMD EPYC 9755, Intel Xeon).", "r²SCAN relaxation and single point, in our DFT code, 3 runs (180 atoms): 417 to 609 s each on 8 vCPUs (AMD EPYC, AMD EPYC 9755).", "single points in HSE06, DD-PBE0, HISS, with the search for lower states, in our DFT code, 2 runs (180 atoms): 45 to 48 s each on one H200.", "HSE06 relaxation and single point, in our DFT code, 2 runs (180 atoms): 21 to 25 s each on one H200.", "r²SCAN force constants by finite differences, in our DFT code, 3 runs (180 atoms): 373 to 434 s each on 8 vCPUs (AMD EPYC, AMD EPYC 9755).", "single points in HSE06, DD-PBE0, HISS, with the search for lower states, in our DFT code (180 atoms): 54 s on one H100.", "HSE06 relaxation and single point, in our DFT code (180 atoms): 28 s on one H100.", "the molecule O₂ in each method, in our DFT code (2 atoms): 53 s on one H200.", "the molecule H₂ in each method, in our DFT code (2 atoms): 69 s on one H200.", "r²SCAN relaxation and single point, in our DFT code (180 atoms): 14 s on one H200.", "single points in r²SCAN, HSE06, DD-PBE0, HISS, with the search for lower states, in our DFT code (180 atoms): 143 s on one H200.", "single points in HSE06, with the search for lower states, in our DFT code (180 atoms): 47 s on one H200."]}